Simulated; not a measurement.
{"formula": "La3Pd2Zn2Si4", "space_group": "Immm", "property": "Bader charges", "method": {"name": "r²SCAN, with Bader's analysis of the density", "program": "our DFT code", "known_error": "In our tests on over 100 crystals, our DFT code's and VASP's mean charges of an element differed by 0.01 e in the median, and by about 0.3 e at most, in perchlorates, where our DFT code's match a calculation with all the electrons."}, "notes": ["Sites are numbered by element in the order of the structure's list, and are given only where an element's atoms differ by 0.05 e or more.", "A Bader charge is not an oxidation state: in a salt it's usually smaller, and in an alloy it also counts how the atoms share the space.", "Our own script averages the atoms' charges, and gives any maximum of the density on a bond between two like atoms of a non-metal or metalloid to those atoms.", "Electrons between the atoms, as in an electride, count as an atom's unless the density has a maximum there."], "structure": {"cell": {"a": 4.218, "b": 4.379, "c": 24.452}, "sites": [["La", "2a", 0, 0, 0], ["La", "4j", 0.5, 0, 0.1491], ["Pd", "4i", 0, 0, 0.25], ["Zn", "4j", 0.5, 0, 0.4021], ["Si", "4i", 0, 0, 0.4513], ["Si", "4j", 0.5, 0, 0.302]], "relaxed_in": "r²SCAN", "starting_structure": "a calculated one from the Open Quantum Materials Database"}, "values": {"mean_charges_e": {"La": 1.49, "Pd": -0.79, "Zn": -0.44, "Si": -0.5}, "charges_of_unlike_sites_e": {"La1": 1.45, "La2": 1.51, "Si1": -0.91, "Si2": -0.09}, "mean_basin_volumes_Å3": {"La": 22.5, "Pd": 19.2, "Zn": 19.3, "Si": 20.3}}, "ground_state": {"method": "r²SCAN", "program": "our DFT code", "energy_above_hull_meV_per_atom": 38, "magnetic_order": "none"}, "run_times": {"this_property": ["Our DFT code, r²SCAN single point with Bader charges (11 atoms, 400 k-points): 64 s on 4 vCPUs (Intel Xeon)."]}}